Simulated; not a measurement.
{"material": "amorphous W₆₀Zr₂₄B₁₆", "nominal_atomic_percent": {"B": 16.0, "W": 60.0, "Zr": 24.0}, "how_its_cells_were_made": "The learned potential PET-MAD-S 1.6 cooled 6 melts of about 100 atoms (starting temperature 4500 K) at 120 K/ps, with its pressure corrected to DFT's, to 45% of their starting temperature, and then to 300 K in a few ps. VASP, in r²SCAN at one k-point, without spin, then relaxed each glass's atoms and volume at 0 K. So fast a quench leaves more disorder than a real glass has, and the composition may really crystallise or unmix.", "cell": "Number 6 of 6. One cell's values scatter about the glass's.", "atoms_in_the_cell": {"B": 16, "W": 60, "Zr": 24}, "structure": {"method": "A learned potential's quench, relaxed in r²SCAN by VASP.", "cubic_cell_side_angstrom": 11.807, "positions_angstrom": {"B": [[4.2, 0.55, 11.37], [9.62, 1.38, 1.19], [3.04, 4.72, 4.68], [3.47, 1.02, 3.64], [4.67, 9.38, 2.03], [7.89, 1.88, 9.32], [0.37, 5.19, 0.18], [0.79, 10.69, 11.04], [11.28, 9.26, 8.83], [0.86, 3.13, 6.37], [2.23, 4.91, 2.95], [6.99, 8.92, 4.93], [6.69, 9.47, 8.09], [3.77, 10.09, 6.95], [9.69, 6.41, 2.3], [6.57, 5.8, 2.38]], "W": [[0.02, 7.43, 7.84], [2.83, 2.37, 5.55], [6.36, 1.11, 10.8], [9.41, 6.87, 6.85], [11.58, 7.46, 5.09], [2.9, 11.24, 5.35], [10.67, 3.5, 0.21], [11.81, 0.9, 0.36], [1.65, 5.34, 6.52], [6.14, 3.56, 2.7], [8.34, 6.09, 9.14], [1.87, 3.23, 8.34], [2.2, 8.29, 6.36], [3.76, 4.72, 10.18], [4.6, 8.35, 7.92], [6.79, 5.89, 4.64], [6.9, 7.7, 6.78], [9.19, 8.93, 8.18], [5.42, 1.0, 1.81], [4.33, 6.17, 6.11], [5.87, 10.56, 6.34], [2.66, 1.04, 1.18], [5.76, 10.55, 0.28], [2.07, 6.79, 4.08], [9.46, 1.15, 10.77], [2.69, 8.24, 2.0], [5.49, 7.7, 1.28], [7.86, 7.53, 2.93], [2.01, 0.6, 10.03], [11.51, 2.31, 9.53], [7.77, 2.77, 0.49], [7.98, 11.63, 0.76], [0.8, 3.97, 4.38], [0.84, 10.39, 1.5], [8.16, 8.97, 0.97], [3.47, 3.1, 3.0], [11.22, 11.41, 9.34], [9.26, 8.71, 4.96], [9.57, 1.37, 7.87], [8.53, 4.61, 2.23], [3.66, 0.78, 7.44], [4.67, 2.99, 0.28], [5.54, 1.14, 4.55], [5.18, 3.73, 5.22], [6.42, 3.64, 9.67], [1.15, 3.32, 1.71], [2.65, 6.54, 8.59], [4.15, 2.06, 9.63], [1.74, 3.15, 11.08], [5.6, 6.12, 8.86], [4.06, 7.57, 10.64], [8.04, 1.43, 2.94], [1.27, 9.5, 4.06], [4.27, 4.02, 7.66], [3.4, 10.82, 2.8], [4.47, 5.77, 3.11], [7.07, 4.82, 7.13], [10.49, 2.69, 2.71], [9.09, 3.73, 9.79], [11.79, 5.61, 2.29]], "Zr": [[7.98, 3.06, 5.13], [1.02, 0.86, 3.53], [11.03, 8.26, 2.31], [6.4, 1.65, 7.43], [6.5, 5.5, 11.76], [9.81, 5.35, 4.51], [10.24, 9.89, 11.35], [4.53, 8.57, 4.5], [4.87, 10.91, 9.29], [8.27, 11.57, 5.61], [1.93, 9.78, 8.73], [3.12, 10.07, 11.72], [0.82, 0.83, 7.24], [10.58, 1.71, 5.22], [9.75, 6.36, 11.71], [6.91, 8.4, 10.22], [0.9, 7.88, 11.24], [10.06, 11.11, 2.83], [11.19, 10.13, 6.4], [2.79, 5.66, 0.76], [6.67, 10.44, 3.13], [10.64, 4.09, 7.23], [7.94, 11.18, 9.17], [0.18, 5.22, 9.65]]}}, "density": {"method": "The volume that VASP's r²SCAN gave after the learned potential's quench.", "known_error": "Against 31 measured amorphous metals it was 3% high on average, and its root-mean-square error in a change was 9%.", "g_per_cm3": 13.5}, "resistivity": {"method": "Calculated by the Kubo–Greenwood formula, in r²SCAN without spin, by our plane-wave PAW DFT code, at 500 eV on a shifted 3×3×3 mesh. The formula's delta function is broadened to a half-width of 0.1 eV at 1/e of its height. The conductivity is averaged over the axes. The structure is VASP's relaxed one, with no thermal motion, so the temperature enters only by the Fermi function. Spin–orbit coupling, localisation beyond the cell, and a real sample's impurities, voids and surfaces are left out.", "known_error": "It narrowly missed our bar on 93 measured amorphous metals with under 40% of Mn, Fe and Co. It was about 10% low on average, and the root-mean-square error of the logarithm was 26% (32% among films), against 53% for one constant. By a split made afterwards, the 71 that are based on transition metals give 21% against 28%, with 83% of clearly different pairs in the right order, where our bar is 85%. All ten that measure over 300 µΩ cm came out at 0.4 to 0.7 of that. Only one of the 93 held nitrogen, and none was a boride or phosphide of an early transition metal.", "at_300_k_microohm_cm": 167.0, "at_other_broadenings_microohm_cm": {"0.05 eV": 170.0, "0.2 eV": 164.0, "0.4 eV": 157.0}, "notes_on_the_results": {"cautions": ["Among the checked alloys that were calculated at 100 to 200 µΩ cm, one constant did as well as this method (22%), so a small difference from another such alloy may not be real."]}}, "density_of_states": {"method": "Our sums over the same levels, in r²SCAN without spin, by our plane-wave PAW DFT code, each broadened by exp(−x²/s²) with s = 0.15 eV, and counting both spins.", "known_error": "It wasn't checked against measurements. A measured Sommerfeld coefficient is larger than the bare one, by the electrons' coupling to vibrations and spins.", "at_the_fermi_level_per_ev_and_atom": 0.65}, "run_times": ["r²SCAN ground state and Kubo–Greenwood sums in our DFT code (100 atoms): 248 s on 16 vCPUs (AMD EPYC)."]}